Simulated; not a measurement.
{"formula": "RbTlMoO4", "space_group": "P2_1/m", "property": "effective masses", "method": {"name": "r²SCAN without spin–orbit coupling or phonons, as the bare bands' conductivity masses, averaged over each edge's carriers at 300 K", "program": "The DFT code and BoltzTraP2 26.3.1", "known_error": "In our tests against HSE06 with spin–orbit coupling, r²SCAN's mean masses were 8% off for the electrons of 12 semiconductors and 13% off for the holes of nine, which were mostly too light."}, "notes": ["A carrier's mass is the harmonic mean over directions.", "The distance to the next band is the least at one k-point, among the states within 0.1 eV of the edge.", "Spin–orbit coupling on its heavy atoms can change the masses markedly.", "Coordinates of k are in the reciprocal axes of the conventional cell.", "The remaining notes are on the crystal's structure and ground state.", "In a wide-gap oxide of Ti, V, Nb, Ta, Mo or W, the gap in r²SCAN is typically 0 to 15% below the measured edge of absorption, by our tests.", "With spin–orbit coupling a gap in r²SCAN is usually too narrow, so it needn't be nearer the real one than the gap without."], "values": {"electron_mass_mₑ": 1.7, "electron_masses_by_direction_mₑ": {"at 19° from [10−1]": 1.2, "along b": 2.0, "at 11° from [101]": 2.4}, "electron_density_of_states_mass_mₑ": 2.6, "effective_density_of_conduction_states_at_300_K_per_cm3": 1e+20, "conduction_bottom_at": "near k = (0.5, 0.22, 0)", "distance_to_the_next_conduction_band_eV": 0.11, "hole_mass_mₑ": 1.4, "hole_masses_by_direction_mₑ": {"along b": 0.62, "at 5° from a": 2.4, "at 5° from the normal to the ab plane": 13}, "hole_density_of_states_mass_mₑ": 2.1, "effective_density_of_valence_states_at_300_K_per_cm3": 7.7e+19, "valence_top_at": "zone-boundary point k = (0, 0, 0.5)", "distance_to_the_next_valence_band_eV": 0.93}, "structure": {"cell": {"a": 5.221, "b": 6.072, "c": 9.034, "beta": 97.37}, "sites": [["Rb", "2e", 0.127, 0.25, 0.1215], ["Tl", "2e", 0.7775, 0.25, 0.4783], ["Mo", "2e", 0.4504, 0.25, 0.783], ["O", "2e", 0.1166, 0.25, 0.7938], ["O", "2e", 0.6147, 0.25, 0.9649], ["O", "4f", 0.4634, 0.516, 0.3206]], "relaxed_in": "r²SCAN", "starting_structure": "a calculated one from the Alexandria database"}, "ground_state": {"method": "r²SCAN", "program": "dft", "energy_above_hull_meV_per_atom": 14, "magnetic_order": "none"}, "run_times": {"this_property": ["r²SCAN single point with band energies, 5 runs (14 atoms, 36 k-points): from 6 s (bands at 63 k-points) to 19 s (bands at 263 k-points) on 16 vCPUs, summing to 65 s.", "r²SCAN single point with band energies, 2 runs (14 atoms, 36 k-points): 15 s (bands at 1 k-point) and 19 s (bands at 21 k-points) on 4 vCPUs (Intel Xeon).", "BoltzTraP2, band interpolation and Boltzmann transport (14 atoms, 5 bands, 594 irreducible k-points): 26 s on 4 vCPUs (AMD EPYC).", "Together these used 21 vCPU-minutes."]}}